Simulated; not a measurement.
{"formula": "BaGa2As2O7", "space_group": "R32", "property": "large polarons", "method": {"name": "r²SCAN, by Fröhlich's model and Feynman's solution of it, from the band masses, the Born charges and the vibrations at Γ", "program": "dft", "known_error": "In our tests on six simple semiconductors and halides, the electrons' coupling lay within 20% of the value that follows from measurements in five (listed by Devreese, arXiv:cond-mat/0004497) and was half of it in CuCl (whose measured phonon we took from memory), and holes, edges of d or f bands and compounds of Pb, Bi or Po weren't tested."}, "notes": ["Spin–orbit coupling is left out. Where an edge is made of the levels of As, other than s levels, it can change that carrier's mass severalfold, and the other values change with the mass.", "Masses are in electron masses, at the polar phonons' energy from each band edge, and α is the Fröhlich coupling. The model leaves out short-range forces, which can trap a carrier whatever its α.", "Here k is in the reciprocal vectors of the cell that is given.", "The remaining notes are on the crystal's structure and ground state.", "The gap in r²SCAN is typically 20 to 30% too narrow, by our tests."], "caution": "Some of these results are doubtful; see the notes after them.", "structure": {"cell": {"a": 5.357, "c": 25.048}, "sites": [["Ba", "3a", 0, 0, 0], ["Ga", "6c", 0, 0, 0.4296], ["As", "6c", 0, 0, 0.2302], ["O", "3b", 0, 0, 0.5], ["O", "18f", 0.019, 0.5953, 0.9336]], "relaxed_in": "r²SCAN", "starting_structure": "a calculated one, made by putting other elements into a structure from the Materials Project or the Crystallography Open Database and relaxing it with the learned potential PET-OMat"}, "values": {"electron_frohlich_coupling": 7.03, "electron_polaron_binding_meV": null, "electron_polaron_mass_m_e": null, "hole_frohlich_coupling": null, "hole_polaron_binding_meV": null, "hole_polaron_mass_m_e": null, "mean_longitudinal_polar_phonon_meV": 37}, "ground_state": {"method": "r²SCAN", "program": "dft", "energy_above_hull_meV_per_atom": 0, "magnetic_order": "none"}, "notes_on_the_results": {"notes": ["ε∞ is 3.04 and ε₀ is 9.88, and 1/ε∞ − 1/ε₀, as a mean over directions, is 0.223. The longitudinal polar modes that screen most lie between 13 and 92 meV. One mean stands for them only roughly.", "Electrons, at a point near k = (0.3, 0.35, 1): the conductivity mass is 1.8, and α uses ⟨√m⟩² = 2.3. Summed over the polar modes, α is 7.03, and with a mean phonon of 37 meV the length √(ħ/2mω) is 6.7 Å. The polaron is bound by 300 meV, and its mass is 120. With the band's anisotropy, the coupling is taken to add to the polaron's mass as α = 9.10 would in a round band. By direction and band, the masses run from about 1.0 to 14 or more, so one mass stands for them only roughly. The polaron's binding and mass count as no value, since so strongly coupled a carrier may well trap itself and hop, which a large polaron's model doesn't describe.", "Holes, at Γ: the conductivity mass is 2.0, and α uses ⟨√m⟩² = 2.7. Summed over the polar modes, α is 7.77, and with a mean phonon of 37 meV the length √(ħ/2mω) is 6.2 Å. The polaron is bound by 349 meV, and its mass is 260. With the band's anisotropy, the coupling is taken to add to the polaron's mass as α = 10.34 would in a round band. By direction and band, the masses run from about 0.85 to 6.5 or more, so one mass stands for them only roughly. The polaron's binding and mass are unsure, since so strongly coupled a carrier may well trap itself and hop, which a large polaron's model doesn't describe. None of these numbers for the holes counts as a value, since in r²SCAN another valley at the zone-boundary point k = (0.5, 0, 0.5), or a flat stretch of the band, lies within 0.05 eV of their edge, and the model leaves that out."]}, "run_times": {"this_property": ["r²SCAN DFPT Γ-point phonons, permittivity and Born charges with their ground state (12 atoms, 49 k-points, further k-points of its own for the field's response): 27 s on 16 vCPUs (AMD EPYC).", "r²SCAN single point with band energies (12 atoms, 49 k-points, bands at 197 k-points): 13 s on 16 vCPUs (AMD EPYC).", "r²SCAN single point with band energies, 5 runs (12 atoms, 49 k-points): from 6 s (bands at 5 k-points) to 22 s (bands at 56 k-points) on 4 vCPUs (AMD EPYC), summing to 55 s.", "Together these used 14 vCPU-minutes."]}}